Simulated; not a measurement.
{"formula": "KCu2HfBr8", "space_group": "P-1", "property": "altermagnetism and spin splitting", "method": {"name": "r²SCAN+U+rVV10 (U = 3 eV on Cu)", "program": "dft", "known_error": "Its classing of a given order agreed with a second analysis for all 137 antiferromagnets in our tests, so it is as sure as the calculated order and structure."}, "notes": ["These values belong to the calculated collinear order, which may well not be the real one, and another order would have others.", "The values leave out spin–orbit coupling.", "The remaining notes are on the crystal's structure and ground state.", "r²SCAN+U+rVV10 can choose the wrong magnetic order, or give one to a crystal that really has none."], "caution": "The crystal's structure or ground state is in some doubt; see the notes after the results.", "structure": {"cell": {"a": 6.465, "b": 6.82, "c": 8.835, "alpha": 69.79, "beta": 80.19, "gamma": 81.05}, "sites": [["K", "1a", 0, 0, 0], ["Cu", "2i", 0.5244, 0.4776, 0.1817], ["Hf", "1g", 0, 0.5, 0.5], ["Br", "2i", 0.0902, 0.5058, 0.7806], ["Br", "2i", 0.1442, 0.8554, 0.3545], ["Br", "2i", 0.3725, 0.2964, 0.4524], ["Br", "2i", 0.489, 0.7782, 0.9501]], "relaxed_in": "r²SCAN+U+rVV10 (U = 3 eV on Cu)", "starting_structure": "a calculated one from the Alexandria database"}, "values": {"is_altermagnet": false, "largest_spin_moment_within_a_sphere_μB": 0.26}, "ground_state": {"method": "r²SCAN+U+rVV10", "program": "dft", "energy_above_hull_meV_per_atom": 50, "magnetic_order": "antiferromagnetic"}, "notes_on_the_results": {"notes": ["In the calculated order, spins are parallel out to 6.46 Å, and opposed in all of the Cu–Cu pairs at 6.71 Å and in all at 6.82 Å. The real crystal's pattern can be another.", "It isn't an altermagnet, since a translation takes one spin's atoms to the other's, which makes the two spins' bands the same at every k-point. None of the orders that were searched is one.", "The remaining notes are on the crystal's structure and ground state.", "Where a spin is spread over several atoms, as here, the gap in r²SCAN+U+rVV10 was mostly from a tenth to nearly all of HSE06's in our tests."]}}